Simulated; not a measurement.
{"formula": "La3MnGa5O14", "space_group": "P321", "property": "electronic permittivity and Born charges", "method": {"name": "HSE06 perturbation theory, with the ions held, on the structure from r²SCAN+U (U = 1.7 eV on Mn), in its magnetic order", "program": "dft", "known_error": "In our tests of HSE06 on 15 magnetic insulators, beside four in which it gave no value or didn't finish, the electronic permittivity was typically 6% from the measured one, and no crystal's mean error was much over 10%, except in two compounds of Eu, whose values were 20 and 51% too high."}, "notes": ["The indices and the reflectance, at normal incidence, hold well below the gap and above the vibrations, and the polarisability is by Clausius and Mossotti's relation. A single permittivity is a mean over directions, and the single index and the reflectance follow from the mean electronic permittivity. The principal indices are listed lowest first, and the birefringence is their spread.", "Tensors have x along a and y in the plane of a and b, and a Born tensor is that of the atom at its site's listed position, with a row for each direction of the field. An element's sites are numbered in the structure's order.", "The structure's stability wasn't tested in HSE06.", "The remaining notes are on the crystal's structure and ground state.", "In our tests on oxides, the gap in r²SCAN with a U missed measured ones by 0.5 eV on average, and was about as often too wide as too narrow.", "r²SCAN+U can choose the wrong magnetic order, or give one to a crystal that really has none."], "values": {"electronic_permittivity": 3.9, "refractive_index": 1.97, "principal_refractive_indices": [1.96, 1.96, 2.001], "birefringence": 0.042, "reflectance_below_the_gap": 0.107, "electronic_polarisability_Å3_per_formula_unit": 34.9, "electronic_permittivity_tensor": [[3.84, 0, 0], [0, 3.84, 0], [0, 0, 4.01]], "born_charges_e": [{"site": "La", "mean": 4.13, "tensor": [[4.92, 0, 0], [0, 4.04, -0.24], [0, -0.23, 3.41]]}, {"site": "Mn", "mean": 3.79, "tensor": [[3.47, 0, 0], [0, 3.47, 0], [0, 0, 4.43]]}, {"site": "Ga1", "mean": 2.68, "tensor": [[2.56, -0.06, 0], [0.06, 2.56, 0], [0, 0, 2.92]]}, {"site": "Ga2", "mean": 3.1, "tensor": [[3.29, 0, 0], [0, 2.34, 0.35], [0, -0.18, 3.67]]}, {"site": "O1", "mean": -2.24, "tensor": [[-2.21, 0.09, 0], [-0.09, -2.21, 0], [0, 0, -2.29]]}, {"site": "O2", "mean": -2.19, "tensor": [[-1.68, 0.25, 0.45], [0.28, -2.48, 0.53], [0.35, 0.59, -2.41]]}, {"site": "O3", "mean": -2.2, "tensor": [[-2.44, 0.28, 0.14], [0.18, -2.09, -0.33], [0.04, -0.28, -2.08]]}]}, "structure": {"cell": {"a": 8.22, "c": 5.08}, "sites": [["La", "3e", 0.4203, 0, 0], ["Mn", "1a", 0, 0, 0], ["Ga", "2d", "1/3", "2/3", 0.4688], ["Ga", "3f", 0.7631, 0, 0.5], ["O", "2d", "1/3", "2/3", 0.8233], ["O", "6g", 0.0773, 0.2122, 0.7702], ["O", "6g", 0.1487, 0.6942, 0.3055]], "relaxed_in": "r²SCAN+U (U = 1.7 eV on Mn)", "starting_structure": "a guess, made by putting other elements into another crystal's structure, and relaxing or resizing it with learned potentials"}, "ground_state": {"method": "r²SCAN+U", "program": "dft", "energy_above_hull_meV_per_atom": 0, "magnetic_order": "antiferromagnetic"}, "run_times": {"this_property": ["HSE06 single point (46 atoms, 9 k-points, spin-polarised): 74 s on 16 vCPUs (Intel Xeon).", "HSE06 DFPT permittivity and Born charges with their ground state (46 atoms, 9 k-points, further k-points of its own for the field's response, spin-polarised): 11 min on 32 vCPUs (Intel Xeon).", "Together these used 5.9 vCPU-hours."]}}